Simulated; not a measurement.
{"formula": "Ag2HfF6", "space_group": "P2_1/c", "property": "elastic stiffness", "method": {"name": "r²SCAN, from the stresses under strains of about 1% with the atoms relaxed, at 0 K", "program": "dft", "known_error": "In our tests of r²SCAN on semiconductors and insulators without moments, the bulk modulus was typically 6% from the measured one (167 crystals), and the shear modulus 4%, mostly too high (57)."}, "notes": ["The constants are the independent ones, in Voigt's notation, with x along a and y in the plane of a and b.", "The first three moduli are a polycrystal's, as Hill's means of Reuss's and Voigt's bounds, and they give the sound speeds and the Debye temperature. The hydrostatic bulk modulus is a single crystal's, in the limit of zero pressure. The minimum conductivity is Cahill's estimate of what vibrations alone would carry in the same solid fully disordered, at high temperature, and isn't the crystal's.", "An elastically stable crystal can still have unstable vibrations.", "The values leave out spin–orbit coupling.", "The remaining notes are on the crystal's structure and ground state.", "r²SCAN puts Cu's and Ag's filled d levels too high, so such a compound's gap is typically 1 to 2 eV too narrow, and can close."], "caution": "The crystal's structure or ground state is in some doubt; see the notes after the results.", "structure": {"cell": {"a": 5.907, "b": 6.039, "c": 9.673, "beta": 118.43}, "sites": [["Ag", "4e", 0.3221, 0.0718, 0.7689], ["Hf", "2a", 0, 0, 0], ["F", "4e", 0.0386, 0.1036, 0.2068], ["F", "4e", 0.2427, 0.7522, 0.6068], ["F", "4e", 0.3122, 0.1788, 0.04]], "relaxed_in": "r²SCAN", "starting_structure": "a calculated one from the Alexandria database"}, "values": {"bulk_modulus_GPa": 17.5, "shear_modulus_GPa": 5.2, "young_modulus_GPa": 14.3, "poisson_ratio": 0.36, "elastically_stable": true, "elastic_constants_GPa": {"C11": 24.8, "C12": 19.4, "C13": 13.3, "C22": 29.0, "C23": 17.8, "C33": 20.2, "C44": 6.6, "C55": 7.5, "C66": 6.3, "C15": 4.7, "C25": 5.0, "C35": 3.3, "C46": 0.4}, "density_g_per_cm3": 5.56, "hydrostatic_bulk_modulus_GPa": 15.6, "bulk_modulus_bounds_GPa": [15.6, 19.4], "shear_modulus_bounds_GPa": [4.8, 5.6], "universal_anisotropy_index": 1.1, "bulk_over_shear_modulus": 3.34, "young_moduli_along_x_y_z_GPa": [11.4, 9.5, 9.1], "linear_compressibilities_along_x_y_z_per_TPa": [27.3, -1.63, 38.4], "longitudinal_sound_speed_km_per_s": 2.1, "transverse_sound_speed_km_per_s": 0.97, "mean_sound_speed_km_per_s": 1.09, "debye_temperature_K": 127, "minimum_lattice_thermal_conductivity_W_per_m_K": 0.34}, "ground_state": {"method": "r²SCAN", "program": "dft", "energy_above_hull_meV_per_atom": 74, "magnetic_order": "none"}, "notes_on_the_results": {"notes": ["The remaining notes are on the crystal's structure and ground state.", "The crystal lies 74 meV per atom above another structure of this formula, one built by analogy with a form of K₂HfF₆, in space group C2/c."]}, "run_times": {"this_property": ["r²SCAN relaxation in a fixed cell for the elastic constants, 9 runs (18 atoms, 60 k-points): from 8 s (4 steps) to 31 s (5 steps) on 16 vCPUs, summing to 3.0 min."]}}